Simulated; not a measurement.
{"formula": "Y6CoAs2", "space_group": "Imm2", "property": "orbital make-up of the electronic states", "method": {"name": "r²SCAN, with Löwdin's projections of the states", "program": "our DFT code", "known_error": "In our tests on 61 crystals, our DFT code and VASP agreed within 0.05 eV on a centre and 1 point on a share nine times in ten, but another choice of orbitals often changes a share by 10 to 60% of itself, and typically moves a centre by 0.1 eV, or by 0.3 for an early metal's d and 0.7 for a metal's p."}, "notes": ["Our DFT code projects the states on free atoms' orbitals, made orthogonal by Löwdin's method, and our own script averages over energy, so counts and shares are approximate.", "A shell's centre is the mean energy of the middle 80% of its filled states, over all its element's atoms, and its marks are the means around their 10% and 90% points. Its count includes its share of the bonds, so a formally empty shell has one too.", "Energies are from the Fermi level, and states are counted down to −12 eV, or −17 for Y 4d, As 4s and As 4p. A shell may have gaps between its marks, so its centre is a mean and needn't be a level. Weight in a distant band can pull a mark far out, and the centre too.", "Densities of states are of both spins, and are converged to about 5%, except beside narrow peaks and in dips. Those at the Fermi level are averaged over about 0.1 eV, so beside a steep edge they take in its tail.", "The rest of the states lies in shells that aren't named, such as most elements' outer s, or in no orbital, as between the atoms. Most metals' empty p shells aren't projected on, so their neighbours' counts and shares take in part of that weight.", "The d shell of Y is wide enough to take in part of the neighbours' states, so its weight in the filled states and at the Fermi level can be too high.", "The remaining notes are on the crystal's structure and ground state.", "r²SCAN puts the magnetic metals Cr, Fe and Co too low in energy beside many of their compounds, so one that has been made can seem unstable, most of all where that element is among its competing phases.", "r²SCAN can give a metal moments that are too large, or that the real one lacks, and can choose the wrong order."], "structure": {"cell": {"a": 8.134, "b": 13.775, "c": 7.959}, "sites": [["Y", "2a", 0, 0, 0], ["Y", "2b", 0, 0.5, 0.4699], ["Y", "4c", 0.2354, 0, 0.6431], ["Y", "4d", 0, 0.2062, 0.5925], ["Y", "4d", 0, 0.294, 0.1106], ["Y", "8e", 0.2334, 0.3786, 0.7757], ["Co", "2a", 0, 0, 0.3754], ["Co", "2b", 0, 0.5, 0.9371], ["As", "8e", 0.2479, 0.1672, 0.8968]], "relaxed_in": "r²SCAN", "starting_structure": "a calculated one from the Alexandria database"}, "values": {"filled_shells": {"Y 4d": {"electrons_per_atom": 2.1, "centre_eV": -1.78, "lower_mark_eV": -4.8, "upper_mark_eV": -0.4}, "Co 3d": {"electrons_per_atom": 7.8, "centre_eV": -1.83, "lower_mark_eV": -2.6, "upper_mark_eV": -0.8}, "As 4s": {"electrons_per_atom": 1.5, "centre_eV": -11.24, "lower_mark_eV": -11.5, "upper_mark_eV": -10.4}, "As 4p": {"electrons_per_atom": 4.0, "centre_eV": -3.32, "lower_mark_eV": -4.4, "upper_mark_eV": -1.8}}, "states_at_the_fermi_level_per_eV_per_atom": 0.45, "mean_states_per_eV_per_atom_in_ranges_from_the_fermi_level": {"−1.5 to 0 eV": 0.86, "−0.3 to 0 eV": 0.46, "0 to 0.3 eV": 0.6, "0 to 1.5 eV": 0.86}, "shares_at_the_fermi_level_percent": {"Y 4d": 77, "Co 3d": 8, "As 4p": 3, "the rest": 12}, "states_at_the_fermi_level_per_eV_per_atom_of_its_element": {"Y 4d": 0.51, "Co 3d": 0.32, "As 4s": 0.009, "As 4p": 0.056}}, "ground_state": {"method": "r²SCAN", "program": "our DFT code", "energy_above_hull_meV_per_atom": 87, "magnetic_order": "ferrimagnetic"}, "notes_on_the_results": {"notes": ["Within 1.5 eV of the Fermi level the density of states, per eV and atom and averaged over about 0.1 eV, is highest (1.42) at −1.10 eV. It stays above half of that from −1.73 to −0.88 eV, which reaches beyond those 1.5 eV. Within 1.5 eV of the Fermi level it is lowest (0.38) at −0.10 eV.", "The remaining notes are on the crystal's structure and ground state.", "The crystal's relaxation began in space group P-62m with 9 atoms in the primitive cell, and didn't keep that symmetry.", "Against the structure on which the magnetic orders were first compared, the lowest one's relaxation shifts atoms by up to 0.31 Å."]}, "run_times": {"this_property": ["Our DFT code, r²SCAN single point with density of states (18 atoms, 5×5×5 k-mesh, 10×10×10 k-mesh for the density of states, spin-polarised): 23 min on 16 vCPUs (Intel Xeon).", "Our DFT code, r²SCAN single point with density of states (18 atoms, 8×8×8 k-mesh, 10×10×10 k-mesh for the density of states, spin-polarised): 59 min on 32 vCPUs (Intel Xeon).", "Our DFT code, r²SCAN single point with density of states, with its SCF unconverged (18 atoms, 8×8×8 k-mesh, 10×10×10 k-mesh for the density of states, spin-polarised): 35 min on 16 vCPUs (Intel Xeon).", "Together these used 47 vCPU-hours."]}}